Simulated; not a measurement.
{"formula": "Ca3Co8B6", "space_group": "Fmmm", "property": "electric field gradients and quadrupole couplings", "method": {"name": "r²SCAN", "program": "dft", "known_error": "In our tests on 74 crystals, 83 quadrupole couplings of various elements lay typically 10% from the measured ones, and within 25% four times in five, though small ones can be far off."}, "notes": ["The gradients are for atoms at rest. Vzz is the tensor's principal value of largest size. A coupling is the size of eQVzz/h, for the isotope's tabulated quadrupole moment Q (Stone, IAEA, INDC(NDS)-0833, 2021). A site's number counts its element's sites in the structure's order.", "The remaining notes are on the crystal's structure and ground state.", "r²SCAN puts the magnetic metals Cr, Fe and Co too low in energy beside many of their compounds, so one that has been made can seem unstable, most of all where that element is among its competing phases."], "caution": "Some of these results are doubtful; see the notes after them.", "structure": {"cell": {"a": 5.103, "b": 9.152, "c": 15.953}, "sites": [["Ca", "4a", 0, 0, 0], ["Ca", "8i", 0, 0, 0.1829], ["Co", "8f", 0.25, 0.25, 0.25], ["Co", "8i", 0, 0, 0.416], ["Co", "16j", 0.25, 0.25, 0.0854], ["B", "8h", 0, 0.3347, 0], ["B", "16m", 0, 0.1616, 0.3303]], "relaxed_in": "r²SCAN", "starting_structure": "a guess, made by putting other elements into another crystal's structure, and relaxing or resizing it with learned potentials"}, "values": {"sites": {"Ca1": {"Vzz_1e21_V_per_m2": 6.91, "asymmetry": 0.18, "isotope": "43Ca", "quadrupole_coupling_size_MHz": 6.82, "highest_NQR_line_MHz": 1.46}, "Ca2": {"Vzz_1e21_V_per_m2": 4.08, "asymmetry": 0.97, "isotope": "43Ca", "quadrupole_coupling_size_MHz": 4.03, "highest_NQR_line_MHz": 0.775}, "Co1": {"Vzz_1e21_V_per_m2": 0.48, "asymmetry": 0.57, "isotope": "59Co", "quadrupole_coupling_size_MHz": 4.86, "highest_NQR_line_MHz": 1.01}, "Co2": {"Vzz_1e21_V_per_m2": -2.87, "asymmetry": 0.64, "isotope": "59Co", "quadrupole_coupling_size_MHz": 29.1, "highest_NQR_line_MHz": 5.98}, "Co3": {"Vzz_1e21_V_per_m2": -2.09, "asymmetry": 0.52, "isotope": "59Co", "quadrupole_coupling_size_MHz": 21.2, "highest_NQR_line_MHz": 4.41}, "B1": {"Vzz_1e21_V_per_m2": 0.24, "asymmetry": 0.46, "Vzz_axis": "along c", "isotope": "11B", "quadrupole_coupling_size_MHz": 0.231, "highest_NQR_line_MHz": 0.119}, "B2": {"Vzz_1e21_V_per_m2": 0.69, "asymmetry": 0.44, "Vzz_axis": "at 88° to its shortest bond (to Co)", "isotope": "11B", "quadrupole_coupling_size_MHz": 0.673, "highest_NQR_line_MHz": 0.347}}}, "ground_state": {"method": "r²SCAN", "program": "dft", "energy_above_hull_meV_per_atom": 43, "magnetic_order": "none"}, "notes_on_the_results": {"notes": ["By Löwdin's projections, B1's p orbital along the axis of Vzz holds 0.86 electrons, and the two across it 0.96 each on average; B2's p orbital along the axis of Vzz holds 0.86 electrons, and the two across it 0.92 each on average. These counts move charge from anions to cations, so they compare only between sites with like neighbours, and to about 0.03 electron. In our tests an imbalance of under 0.2 electron followed the gradient poorly.", "At Ca1, Ca2, Co1, Co2 and Co3, a coarser mesh of k-points may change the gradient by up to a quarter, or by 0.04 × 10²¹ V/m² where it is small.", "Where the asymmetry is near 1, Vzz's sign and axis say little."]}, "run_times": {"this_property": ["r²SCAN single point with electric field gradients, 2 runs (17 atoms): 22 s (480 k-points) and 25 s (1,029 k-points) on 16 vCPUs (AMD EPYC).", "r²SCAN single point (17 atoms, 480 k-points): 21 s on 16 vCPUs (AMD EPYC).", "Together these used 18 vCPU-minutes."]}}